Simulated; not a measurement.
{"formula": "ZnBe3Te4", "space_group": "P-43m", "property": "point defect", "of": {"defect": "Al on Zn's site"}, "method": {"name": "r²SCAN supercell at one k-point, searched from several starting structures in PBEsol, corrected for its size, and set against HSE06's band edges", "program": "VASP 6.6.1, with our DFT code for the band edges and the permittivity, and pydefect 0.10.1 for the correction", "known_error": "Twenty donors' levels were 0.15 eV from measured ones on average, but the seven deeper than 0.1 eV were 0.4 off and the worst 1.4; formation energies were 0.5 eV off for Schottky and Frenkel pairs, nearly all in halides, and a like calculation of neutral oxygen vacancies was 0.8 eV off."}, "notes": ["Charges from +1 to −1 were calculated, in a supercell of 48 atoms whose images lie 10.0 Å apart. There, at one mean-value k-point, away from Γ, VASP relaxed eleven defect structures with PBEsol, and then, with r²SCAN, the best at each charge that the defect held. A relaxation stops, often at its first step in the second functional, once it is predicted to gain under 4 meV more in the first or 8 meV in the second, and that gain is counted. One that runs out of steps may have up to 50 meV left. The size correction (after Kumagai and Oba) uses a static permittivity of 8.8.", "The remaining notes are on the crystal's structure and ground state.", "The gap in r²SCAN is typically 20 to 30% too narrow, by our tests.", "With spin–orbit coupling a gap in r²SCAN is usually too narrow, so it needn't be nearer the real one than the gap without."], "caution": "Some of these results are doubtful; see the notes after them.", "structure": {"cell": {"a": 5.777}, "sites": [["Zn", "1a", 0, 0, 0], ["Be", "3c", 0, 0.5, 0.5], ["Te", "4e", 0.2595, 0.2595, 0.2595]], "relaxed_in": "r²SCAN", "starting_structure": "a calculated one, made by putting other elements into a structure from the Materials Project or the Crystallography Open Database and relaxing it with the learned potential PET-OMat"}, "values": {"host_band_gap_eV": 2.71, "stable_charges": [1, -1], "transition_levels": [{"charges": "+1/-1", "above_valence_band_eV": 2.48, "below_conduction_band_eV": 0.23}], "formation_energy_with_fermi_level_at_valence_band_top_eV": {"+1": -0.85, "-1": 4.12}, "formation_energy_with_fermi_level_in_mid_gap_eV": 0.51, "growth_for_these_energies": {"favours_the_defect": "most", "chemical_potentials_from_elements_at_0_K_eV": {"Al": -0.06, "Zn": -0.21}, "in_equilibrium_with": ["the phases into which the crystal would decompose, in its place", "elemental Be", "solid BeTe from the Materials Project", "solid ZnTe from the Materials Project", "solid ZnAl₂Te₄ from the Materials Project"]}}, "ground_state": {"method": "r²SCAN", "program": "our DFT code", "energy_above_hull_meV_per_atom": 17, "magnetic_order": "none"}, "notes_on_the_results": {"notes": ["Aligned by the mean electrostatic potential, HSE06's valence-band top lies 0.28 eV below r²SCAN's, and its conduction-band bottom 0.18 eV above r²SCAN's, whose gap is 2.26 eV with the supercell's settings. These values leave out spin–orbit coupling, which narrows the ground state's gap by 0.28 eV. Unless it is said below, a deep level stays put while those edges move, so its depth changes by that edge's shift.", "The level (+1/−1) takes more than one electron at once (negative U), and there the charge 0 lies 0.17 eV higher by a hydrogen-like estimate.", "At a charge of +1, it has 4 Te at 2.62 Å, where Zn had 4 Te at 2.60 Å. At a charge of −1, it has 3 Be at 2.63 to 2.81 Å and 3 Te at 2.69 Å, where Zn had 4 Te at 2.60 Å (of which 1 Te is now 4.20 Å away), and lies 1.7 Å off the site.", "These energies put the crystal 17 meV per atom above its competing phases of other formulas, which is within the functional's error, so it is taken as level with them, which narrows the chemical potentials' range or fixes them.", "With the Fermi level less than 0.85 eV above the valence-band top its energy is below zero, so it would form until it had pushed the Fermi level back.", "Only the nearest neighbours are listed, so longer bonds may be left out. HSE06 often makes so wide a gap too narrow, by a few tenths of an eV or, in the widest, by over 2 eV, so levels may lie further from one edge or both than is given, and one just inside the true gap may be missed. The edges' error also passes into the formation energies of charged states, and of those with a shallow or localised carrier."]}, "run_times": {"this_property": ["Our DFT code, r²SCAN single point (8 atoms, 54 k-points): 6 s on 4 vCPUs (AMD EPYC).", "Our DFT code, HSE06 single point (8 atoms, 54 k-points): 15 s on 16 vCPUs (AMD EPYC).", "Our DFT code, r²SCAN single point with band energies (8 atoms, 5×5×5 k-mesh, bands at 4 k-points): 8 s on 4 vCPUs (AMD EPYC).", "Our DFT code, r²SCAN DFPT Γ-point phonons, permittivity and Born charges with their ground state (8 atoms, 5×5×5 k-mesh, further k-points of its own for the field's response): 18 s on 16 vCPUs (AMD EPYC).", "pydefect, finite-size charge corrections, 11 runs: 1 to 2 s each on 4 vCPUs (AMD EPYC), summing to 19 s.", "Its runs, timed or not, include those on the perfect crystal, and any on an element, but not those behind its hull of competing phases."]}}